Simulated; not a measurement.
{"title": "A matched pair for the selective deposition of HfO₂: HfCl₄, with acetone as the inhibitor, on Ru(0001) and on HfO₂", "precursor": "HfCl₄ [hafnium tetrachloride]", "inhibitor": "acetone", "series": ["Selective deposition: HfCl₄ [hafnium tetrachloride], after each inhibitor, on two surfaces. The first is bare Ru(0001), and the second is amorphous HfO₂ with 6.7 OH per nm²"], "method": "Plane-wave PAW DFT, on periodic slabs. Learned potentials quenched any glass and proposed the poses and paths, and r²SCAN+rVV10 refined the lowest, so it gives the structures, bond lengths and charges. The other functionals' energies are single points on those structures, with hybrids only where the slab has a gap. A lower pose or path may exist, and only a few sorts of first reaction were searched. On a layer those were up to three sorts at what is left of the surface, and one attack on the inhibitor.", "known_errors": "Such calculations failed our test of whether they predict a measured selectivity. A kinetic rule, which we fixed beforehand, turned their energies into a call of growth on one surface, on the other, or with no selectivity. It was right for 22 of 50 published cases (44%), where always saying “no selectivity” is right for 25. Of the 25 selective cases it got 6 and had 3 backwards, and it called 9 of the other 25 selective. Where all the functionals agreed it was right for 19 of 38. On 24 further cases it got 11, as does that same guess. This tests the slabs, the energies and that rule together, and says nothing of any one energy's accuracy. The simpler comparisons of rates that are given here weren't tested themselves, and neither they nor the methods' agreement should be read as a forecast of whether or where a film grows. Each surface is one small, ideal patch, which is taken to stay as it is. A rate is that of the most reactive site that was found, however scarce, so a face with few such sites can seem as reactive as one with many. Steps, grain boundaries, dirt, later reactions, the precursor's decomposition in the gas and the growth of nuclei are left out, so a ratio of first steps' rates isn't a film's selectivity. This method's transition states missed our check against measurements: r²SCAN+rVV10 put 18 of 19, mostly of small molecules on silicon and metals, lower against the gas than experiments do, and was off by 0.38 eV on average (76% of their mean size, or 3.7 decades in a rate at 250 °C), and rev-vdW-DF2 by 0.30 eV (59%). A second check judged r²SCAN+rVV10's mean errors by pass marks that we fixed beforehand. Its measurements are mostly of small molecules, and its desorptions mostly of weakly bound ones, near 200 K. The 55 free-energy barriers to desorption from metals were 22% off, mostly too high, which passes, but is no better than guessing one value for all (rev-vdW-DF2 was 30% off, mostly too low, and misses). Without Au and Ag r²SCAN+rVV10's error is 32%, which would miss. The 31 on bare oxides and graphite were 18% off, which passes (rev-vdW-DF2 was 29% off, and misses). The 20 prefactors of desorption were 1.5 decades off, mostly too high, which only just passes, but is no better than guessing one value for all. The 16 free-energy barriers to a first reaction on metals were 26% off, mostly too low, which misses (rev-vdW-DF2 was 26% off, mostly too low, and misses). The 14 free-energy barriers to a layer's decomposition on metals were 51% off, mostly too high, which misses, and is no better than guessing one value for all (rev-vdW-DF2 was 50% off, and misses). The worst was four times too high, in a perfect layer that left its fragments no free site, and 3 more layers gave no value. The 10 chances that a precursor reacts at a collision were 4.2 decades off, too high in 8, which misses, and is no better than guessing one value for all (rev-vdW-DF2 was 4.0 decades off, too high in 8, and misses). About half of those references are our estimates from the dose that saturates a face, whereas the calculation is for its best site. The 12 chances that H₂ or CH₄ reacts at a collision with a metal were 1.6 decades off, too high in 12, which passes (rev-vdW-DF2 was 1.0 decades off, too high in 10, and passes). The 43 full layers' densities were 27% off, which misses. On metals the outcome was right for 42 of 43 molecules that react on heating, and 18 of 27 that leave whole, which misses. Another 5 of its slowest cases hadn't ended. No rate was checked for a precursor of Mo, Ru or Hf, on a native oxide, or for any precursor on a layer.", "definitions": "Energies are electronic ones, in eV, with no zero-point term. A binding energy, a top and a reaction energy count from the surface and the molecule apart, and are negative where they lie lower. A reaction's top is its highest saddle, or what stands in for one, and its products may lie higher still. Its barrier is that top above the whole molecule's bound state, as it's given. No barrier was searched between that state and the gas or a path's start, so the desorption barrier is taken as the binding's size. A reaction's values are those of the site where its path was followed, and its product may lie lower at another. A table of the fastest reaction's rates takes each method's own fastest at each temperature. But on a layer each reaction's way in from the gas was followed too, and gives the top where it's the harder step. A star marks what is bound to the surface, and ·H a molecule or ligand that has taken up a hydrogen.", "rates": {"about": "Rates are by transition-state theory, from each named method's energies on r²SCAN+rVV10's structures, with a value for each temperature. The spread is the range of the methods' logarithms. rev-vdW-DF2 and optB88-vdW are close kin, so their agreement shows little. Gases are ideal, with their translation, rigid rotation, symmetry number and spin. Calculated vibrations are r²SCAN+rVV10's harmonic ones, of the whole molecule and of the surface's light atoms that it engages. A small imaginary one counts as real, and any under 50 cm⁻¹ is raised to that. Vibrations from the clean face are r²SCAN+rVV10's harmonic ones for the same sort of state without the inhibitor, so they leave out any entropy that crowding takes. Estimated vibrations come from a rule of ours, which turns a gas's rigid motions into soft vibrations and is fitted to calculated ones, so their prefactors are only typical ones. On 919 calculated states, most of them outside that fit, it misses the free energy's thermal part by 12% on average (about 13-fold in a rate at 280 °C), and by far more with bulky ligands, so it's shifted to match a like calculated state where there is one. Every site is taken to cover 0.2 nm², to match the calculated one, to ignore its neighbours and to trap each molecule that strikes it while it's empty. Desorption follows from that by detailed balance. “At once” marks a constant over kT/h, about 10¹³ s⁻¹, where this theory fails and no spread is given. A reaction's rate is how fast an unreacted site is converted for good, if that were its only reaction. A product can fall back until its by-product leaves, or until a further step uses it up, which is assumed to take a second. Only the time that a site spends unreacted is counted, so a rate can exceed that step's. An H atom that splits off an arriving molecule on a metal is assumed not to return. The rate includes the wait for a molecule, so it can't exceed the collisions, and methods that all reach that limit may still differ on the barrier. Tunnelling, other conformers and a weakly bound molecule's free gliding are left out, so the spread isn't the whole error. These are single steps on an ideal face, and not rates of growth.", "celsius": [150, 250, 350], "pressures_Pa": {"precursor": 10, "inhibitor": 100}}, "surfaces": {"Ru(0001)": {"is": "bare Ru(0001)", "work_function_eV": {"r²SCAN+rVV10": 5.15}}, "HfO₂": {"is": "amorphous HfO₂ with 6.7 OH per nm²", "note": "This is one patch of 1.2 nm² of one glass, whose sites differ from each other and from other patches'.", "slab's_band_edges_from_the_vacuum_eV": {"r²SCAN+rVV10": {"highest_filled": -5.69, "lowest_empty": -1.4}, "HSE06-D3(BJ)": {"highest_filled": -6.39, "lowest_empty": -1.07}}}}, "precursor_on_the_clean_surfaces": {"Ru(0001)": {"cell": "1.01 nm², 64 atoms before the gas, 3×3 k-points and 510 eV", "whole_molecule": {"held_by": "4 bonds between its Hf and the face's Ru and 3 bonds between its Cl and the face's Ru", "shortest_distances_Å": {"its Hf to the face's Ru": 2.54, "its Cl to the face's Ru": 2.45}, "its_most_stretched_bond": "Hf–Cl, by 10%", "bader_charge_of_the_bound_molecule_e": -0.32, "binding_energy_eV": {"r²SCAN+rVV10": -2.91, "rev-vdW-DF2": -2.4, "optB88-vdW": -2.38, "spread": "0.53 eV (18%)"}, "vibrations": "calculated", "desorption": {"log10_prefactor_per_second_at_250_C": 17.1, "log10_rate_constant_per_second": {"r²SCAN+rVV10": [-16.3, -9.9, -5.6], "rev-vdW-DF2": [-10.2, -5.0, -1.4], "optB88-vdW": [-9.9, -4.7, -1.2], "spread": [6.4, 5.2, 4.4]}}}, "fastest_reaction_by_r²SCAN+rVV10_at_250_C": {"equation": "HfCl₄ → HfCl₃* + Cl*", "doubts": ["Some of these results are doubtful; see the notes after them."], "sort": "scission of its Hf–Cl bond", "lengths_at_its_top_Å": {"Hf–Cl, parting": 4.21}, "bader_charge_of_the_gas's_atoms_at_its_end_e": -0.28, "reaction_energy_eV": {"r²SCAN+rVV10": -2.92, "rev-vdW-DF2": -2.41, "optB88-vdW": -2.32, "spread": "0.60 eV (21%)"}, "vibrations": "calculated", "log10_prefactor_per_second_at_250_C": 12.7, "notes_on_the_results": {"doubts": ["By r²SCAN+rVV10 at 250 °C its product mostly falls back, so its rate rests on the assumed further step, and would be higher if that is quicker, as when its parts move apart on the metal or one of them desorbs.", "Its saddle is very loose, or another motion's."]}}}, "HfO₂": {"cell": "1.19 nm², 105 atoms before the gas, 1×1 k-points and 540 eV", "whole_molecule": {"held_by": "2 bonds between its Hf and the face's O, 1 bond between its Cl and the face's Hf and 2 hydrogen bonds between its Cl and the face's H", "shortest_distances_Å": {"its Hf to the face's O": 2.13, "its Cl to the face's Hf": 2.75, "its Cl to the face's H": 2.24}, "its_most_stretched_bond": "Hf–Cl, by 9%", "bader_charge_of_the_bound_molecule_e": -0.12, "binding_energy_eV": {"r²SCAN+rVV10": -2.85, "rev-vdW-DF2": -2.36, "optB88-vdW": -2.59, "HSE06-D3(BJ)": -3.03, "ωB97M-V": -3.01, "spread": "0.67 eV (24%)"}, "vibrations": "calculated", "desorption": {"log10_prefactor_per_second_at_250_C": 17.6, "log10_rate_constant_per_second": {"r²SCAN+rVV10": [-15.0, -8.7, -4.5], "rev-vdW-DF2": [-9.2, -4.1, -0.6], "optB88-vdW": [-11.9, -6.3, -2.5], "HSE06-D3(BJ)": [-17.2, -10.5, -6.0], "ωB97M-V": [-16.9, -10.3, -5.9], "spread": [8.0, 6.4, 5.4]}}}, "fastest_reaction_by_r²SCAN+rVV10_at_250_C": {"equation": "O–H* + HfCl₄ → O–HfCl₃* + HCl", "sort": "exchange of its Cl with the face's O–H", "lengths_at_its_top_Å": {"O–H, parting": 1.39, "H–Cl, forming": 1.43, "Hf–O, forming": 1.88}, "reaction_energy_with_the_by_product_in_the_gas_eV": {"r²SCAN+rVV10": -1.53, "rev-vdW-DF2": -1.23, "optB88-vdW": -1.38, "HSE06-D3(BJ)": -1.68, "ωB97M-V": -1.65, "spread": "0.45 eV (29%)"}, "desorption_barrier_of_the_by_product_eV": {"r²SCAN+rVV10": 0.39, "rev-vdW-DF2": 0.37, "optB88-vdW": 0.41, "HSE06-D3(BJ)": 0.42, "ωB97M-V": 0.34, "spread": "0.08 eV (21%)"}, "vibrations": "calculated", "log10_prefactor_per_second_at_250_C": 12.5}, "other_reactions": [{"equation": "HfCl₄ → HfCl₃* + Cl*", "r²SCAN+rVV10": {"reaction_energy_eV": -2.65}, "notes_on_the_results": {"doubts": ["At 250 °C its product mostly falls back."]}}]}}, "inhibitor_on_the_clean_surfaces": {"Ru(0001)": {"cell": "1.01 nm², 64 atoms before the gas, 3×3 k-points and 540 eV", "whole_molecule": {"held_by": "1 bond between its C and the face's Ru and 2 bonds between its O and the face's Ru", "shortest_distances_Å": {"its C to the face's Ru": 2.13, "its O to the face's Ru": 2.16}, "its_most_stretched_bond": "C–O, by 17%", "bader_charge_of_the_bound_molecule_e": -0.61, "binding_energy_eV": {"r²SCAN+rVV10": -1.29, "rev-vdW-DF2": -1.06, "optB88-vdW": -1.05, "spread": "0.24 eV (19%)"}, "vibrations": "calculated", "desorption": {"log10_prefactor_per_second_at_250_C": 18.6, "log10_rate_constant_per_second": {"r²SCAN+rVV10": [3.7, 6.6, 8.5], "rev-vdW-DF2": [6.4, 8.8, 10.3], "optB88-vdW": [6.6, 8.9, 10.4], "spread": [2.9, 2.3, 1.9]}}}, "fastest_reaction_by_r²SCAN+rVV10_at_250_C": {"equation": "acetone → C₃H₅O* + H*, by C–H scission", "doubts": ["Some of these results are doubtful; see the notes after them."], "sort": "scission of one of its C–H bonds", "lengths_at_its_top_Å": {"C–H, parting": 1.39}, "bader_charge_of_the_gas's_atoms_at_its_end_e": -0.9, "reaction_energy_eV": {"r²SCAN+rVV10": -1.96, "rev-vdW-DF2": -1.62, "optB88-vdW": -1.48, "spread": "0.48 eV (24%)"}, "vibrations": "calculated", "log10_prefactor_per_second_at_250_C": 12.9, "notes_on_the_results": {"doubts": ["Its reaction energy is that of a lower form of the product, to which no way was calculated."]}}}, "HfO₂": {"cell": "1.19 nm², 105 atoms before the gas, 1×1 k-points and 540 eV", "whole_molecule": {"held_by": "1 bond between its O and the face's Hf", "shortest_distances_Å": {"its O to the face's Hf": 2.33}, "bader_charge_of_the_bound_molecule_e": 0.01, "binding_energy_eV": {"r²SCAN+rVV10": -1.06, "rev-vdW-DF2": -0.89, "optB88-vdW": -1.08, "HSE06-D3(BJ)": -1.08, "ωB97M-V": -1.11, "spread": "0.22 eV (21%)"}, "vibrations": "calculated", "desorption": {"log10_prefactor_per_second_at_250_C": 17.2, "log10_rate_constant_per_second": {"r²SCAN+rVV10": [5.8, 8.0, 9.5], "rev-vdW-DF2": [7.9, 9.7, 10.9], "optB88-vdW": [5.6, 7.9, 9.4], "HSE06-D3(BJ)": [5.6, 7.8, 9.3], "ωB97M-V": [5.3, 7.6, 9.1], "spread": [2.6, 2.1, 1.8]}}}, "fastest_reaction_by_r²SCAN+rVV10_at_250_C": {"equation": "acetone → acetone*, bound by its C and its O (one of its paths)", "doubts": ["Some of these results are doubtful; see the notes after them."], "sort": "addition of its C=O across an anion and a cation of the face's", "lengths_at_its_top_Å": {"C–O, forming": 2.06, "O–Hf, forming": 4.11}, "bader_charge_of_the_gas's_atoms_at_its_end_e": -0.15, "reaction_energy_eV": {"r²SCAN+rVV10": -1.07, "rev-vdW-DF2": -0.83, "optB88-vdW": -0.88, "HSE06-D3(BJ)": -1.05, "ωB97M-V": -0.96, "spread": "0.24 eV (22%)"}, "vibrations": "calculated", "log10_prefactor_per_second_at_250_C": 11.2, "notes_on_the_results": {"doubts": ["By r²SCAN+rVV10 at 250 °C its product mostly falls back, so its rate rests on the assumed further step, and would be higher if that is quicker."]}}, "other_reactions": [{"equation": "acetone → acetone*, bound by its C and its O (one of its paths)", "r²SCAN+rVV10": {"reaction_energy_eV": -0.65}, "notes_on_the_results": {"doubts": ["At 250 °C its product mostly falls back."]}}, {"equation": "acetone → C₃H₅O* + H*, as an enolate", "doubts": ["Some of these results are doubtful; see the notes after them."], "r²SCAN+rVV10": {"reaction_energy_eV": -0.63}, "notes_on_the_results": {"doubts": ["At 250 °C its product mostly falls back.", "Its reaction energy is that of a lower form of the product, to which no way was calculated."]}}, {"equation": "acetone → C₃H₆O*, with new covalent bonds", "no_result": "DFT followed it, but its top, its product or its rate was unsound, so its values are left out. As calculated it wasn't clearly faster than those that are given, though it might be."}, {"equation": "O–H* + acetone → O–(acetone·H)*", "doubts": ["Some of these results are doubtful; see the notes after them."], "r²SCAN+rVV10": {"reaction_energy_eV": -0.8}, "notes_on_the_results": {"doubts": ["At 250 °C its product mostly falls back.", "Another proposed path, which might be lower, came to nothing in DFT.", "Its reaction energy is that of a lower form of the product, to which no way was calculated."]}}]}}, "inhibitor_layers": {"Ru(0001)": {"form": "a layer of C₃H₅O from acetone, held by C–Ru and O–Ru bonds (acetone → C₃H₅O* + ½ H₂)", "molecules_in_the_cell": 7, "molecules_per_nm2": 4.4, "height_Å": 4.4, "bonds_to_the_face": {"C–Ru": {"for_each_molecule": 2.1, "mean_Å": 2.29}, "O–Ru": {"for_each_molecule": 1.3, "mean_Å": 2.17}}, "share_of_the_face_hidden_from_above": 0.93, "widest_opening_from_above_Å": 1.4, "widest_opening_with_one_missing_Å": 2.0, "energy_of_adding_the_first_eV": {"r²SCAN+rVV10": -1.31, "rev-vdW-DF2": -1.09, "optB88-vdW": -1.02, "spread": "0.29 eV (22%)"}}, "HfO₂": {"no_layer": "No layer was built, since by r²SCAN+rVV10 the whole molecule leaves within a second even at 100 °C, and no reaction that was found would leave a lasting product within an hour at 1 kPa and up to 400 °C."}}, "precursor_on_a_full_layer": {"Ru(0001)": {"cell": "1.57 nm², with 163 atoms in the slab and its layer, 2×2 k-points and a cutoff of 540 eV", "doubts": ["Some of these results are doubtful; see the notes after them."], "whole_molecule": {"held_by": "bonding of its Hf to an inhibitor's C", "shortest_distances_Å": {"its Hf to an inhibitor's C": 2.74}, "height_of_its_Hf_above_the_undisturbed_layer's_highest_heavy_atom_Å": 0.8, "bader_charge_of_the_bound_molecule_e": -0.09, "binding_energy_eV": {"r²SCAN+rVV10": -0.7, "rev-vdW-DF2": -0.55, "optB88-vdW": -0.81, "spread": "0.26 eV (37%)"}, "vibrations": "estimated", "desorption": {"log10_prefactor_per_second_at_250_C": 17.6, "log10_rate_constant_per_second": {"r²SCAN+rVV10": [10.0, 11.4, 12.4], "rev-vdW-DF2": [11.8, 12.9, "at once"], "optB88-vdW": [8.7, 10.4, 11.5], "spread": [3.1, 2.5, null]}}}, "notes_on_the_results": {"doubts": ["The whole precursor also has a lower state between the inhibitors. In r²SCAN+rVV10 it lies at -1.16 eV from the gas, and a held structure on that way in at -0.15. The rates don't wait in it, and so may be too high where it's cool.", "The search moved inhibitors by up to 2.4 Å across the face, and the energies include that. No barrier to those moves was calculated, so the layer may block more than this shows."]}}}, "precursor_on_a_layer_with_one_molecule_missing": {"Ru(0001)": {"cell": "1.57 nm², with 154 atoms in the slab and its layer, 2×2 k-points and a cutoff of 540 eV", "not_searched": ["No further reaction was searched, since in the learned potential the precursor reacts freely with the face itself."], "whole_molecule": {"held_by": "bonding of its Hf to an inhibitor's O, bonding of its Cl to the face's Ru and bonding of its Hf to an inhibitor's C", "shortest_distances_Å": {"its Cl to the face's Ru": 2.57, "its Hf to an inhibitor's O": 2.01}, "height_of_its_Hf_above_the_undisturbed_layer's_highest_heavy_atom_Å": 0.5, "bader_charge_of_the_bound_molecule_e": -0.09, "binding_energy_eV": {"r²SCAN+rVV10": -1.38, "rev-vdW-DF2": -1.13, "optB88-vdW": -1.42, "spread": "0.29 eV (21%)"}, "vibrations": "estimated", "desorption": {"log10_prefactor_per_second_at_250_C": 17.6, "log10_rate_constant_per_second": {"r²SCAN+rVV10": [1.8, 4.9, 6.9], "rev-vdW-DF2": [4.9, 7.3, 9.0], "optB88-vdW": [1.4, 4.5, 6.6], "spread": [3.5, 2.8, 2.4]}}}}}}